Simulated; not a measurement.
{"formula": "Ca3GaGe3", "space_group": "Imm2", "property": "relaxed structure and formation energy", "method": {"name": "r²SCAN", "program": "dft", "known_error": "On alloys and other crystals with few anions or none in our tests, it missed measured formation enthalpies by 0.05 eV per atom and volumes by 1.5% on average. Its competing phases and elements may have used any of our builds. Put on one zero, their energies agreed within 0.13 meV per atom in nine of ten, but about one magnetic run in fifty ended in another state."}, "notes": ["A learned potential took the relaxation's first steps, and DFT finished it. No distortion of lower symmetry was looked for, except any that an order of spins or orbitals brings, so the crystal may be unstable against one.", "The hull is built from a list of measured and predicted phases of these elements, in the same method. Most of those were relaxed by a learned potential and then loosely by DFT, which in a few left the potential's cell as it was.", "The states at the Fermi level are averaged over about 0.1 eV.", "A label such as Ca1 counts that element's sites, in the structure's order.", "The formation energy is relative to fcc Ca, α-Ga and diamond Ge.", "Our list of phases has no other structure of this formula, so none was compared."], "values": {"formation_energy_eV_per_atom": -0.665, "energy_above_hull_meV_per_atom": 33, "cohesive_energy_eV_per_atom": 3.63, "band_gap_eV": 0.0, "states_at_fermi_level_per_eV_per_atom": 0.35, "unenhanced_sommerfeld_coefficient_mJ_per_K2_per_mol_of_atoms": 0.83, "density_g_per_cm3": 4.06, "volume_Å3_per_atom": 23.83, "magnetic_order": "none", "dimensions_of_bonding": 3, "is_polar": true, "nearest_neighbours_Å": {"Ga–Ge": 2.46, "Ge–Ge": 2.53, "Ca–Ge": 3.04}, "neighbours": {"Ca1": "7 Ge (4 at 3.09, 2 at 3.10 and 1 at 3.12 Å) and 6 Ca (2 at 3.86 and 4 at 3.89 Å)", "Ca2": "5 Ge (1 at 3.04 and 4 at 3.11 Å), 2 Ga at 3.09 Å and 8 Ca (4 at 3.89, 2 at 3.95 and 2 at 4.04 Å)", "Ca3": "8 Ge (4 at 3.25, 2 at 3.51 and 2 at 3.53 Å), 4 Ga at 3.30 Å and 6 Ca (2 at 3.86, 2 at 3.95 and 2 at 4.04 Å)", "Ga": "3 Ge (1 at 2.46 and 2 at 2.47 Å) and 6 Ca (2 at 3.09 and 4 at 3.30 Å)", "Ge1": "2 Ge at 2.53 Å (106° apart) and 7 Ca (1 at 3.04, 4 at 3.09 and 2 at 3.51 Å)", "Ge2": "2 Ga at 2.47 Å (110° apart) and 7 Ca (4 at 3.11, 1 at 3.12 and 2 at 3.53 Å)", "Ge3": "1 Ga at 2.46 Å, 2 Ge at 2.53 Å and 6 Ca (2 at 3.10 and 4 at 3.25 Å)"}, "lowest_mixture_of_other_formulas": [{"formula": "CaGe", "space_group": "Cmcm", "share_of_atoms": 0.571, "formation_energy_eV_per_atom": -0.757, "structure_is_from": "the Materials Project"}, {"formula": "CaGaGe", "space_group": "P6_3/mmc", "share_of_atoms": 0.429, "formation_energy_eV_per_atom": -0.619, "structure_is_from": "the Materials Project"}], "energy_above_that_mixture_meV_per_atom": 33}, "structure": {"cell": {"a": 4.045, "b": 4.518, "c": 18.257}, "sites": [["Ca", "2a", 0, 0, 0], ["Ca", "2a", 0, 0, 0.3664], ["Ca", "2b", 0, 0.5, 0.6803], ["Ga", "2b", 0, 0.5, 0.2513], ["Ge", "2a", 0, 0, 0.5329], ["Ge", "2a", 0, 0, 0.8289], ["Ge", "2b", 0, 0.5, 0.1165]], "relaxed_in": "r²SCAN", "before_relaxation": {"source": "a calculated one from the Alexandria database", "space_group": "Imm2", "cell": {"a": 4.086, "b": 4.533, "c": 18.412}, "sites": [["Ca", "2a", 0, 0, 0], ["Ca", "2a", 0, 0, 0.3667], ["Ca", "2b", 0, 0.5, 0.6799], ["Ga", "2b", 0, 0.5, 0.2513], ["Ge", "2a", 0, 0, 0.5321], ["Ge", "2a", 0, 0, 0.83], ["Ge", "2b", 0, 0.5, 0.1162]]}}, "notes_on_the_results": {"notes": ["The relaxed crystal is itself among the listed phases, one from Alexandria.", "No moments survive from a start with parallel spins."]}, "run_times": {"relaxation_and_ground_state": ["The learned potential PET-MAD, first guess at the structure, which DFT may not use (7 atoms): 16 s on 4 vCPUs (AMD EPYC).", "r²SCAN single point, 4 runs (7 atoms): from 15 s (200 k-points, light settings) to 23 s (512 k-points) on 4 vCPUs (AMD EPYC), summing to 77 s.", "r²SCAN relaxation (7 atoms, 243 k-points, 6 steps): 11 s on 16 vCPUs (AMD EPYC).", "r²SCAN single point with band energies (7 atoms, 320 k-points, bands at 239 k-points): 23 s on 16 vCPUs (AMD EPYC).", "Together these used 15 vCPU-minutes."]}}